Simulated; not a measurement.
{"formula": "K3Np2O7", "space_group": "P-1", "property": "orbital make-up of the electronic states", "method": {"name": "r²SCAN+U (U = 1 eV on Np), with Löwdin's projections of the states", "program": "dft", "known_error": "We haven't tested it with a U on an f shell, and without a U another choice of orbitals often changes a share by 10 to 60% of itself, and typically moves a centre by 0.1 eV, or by 0.3 for an early metal's d and 0.7 for a metal's p."}, "notes": ["The DFT code projects the states on free atoms' orbitals, made orthogonal by Löwdin's method, and our own script averages over energy, so counts and shares are approximate.", "A shell's centre is the mean energy of the middle 80% of its filled states, over all its element's atoms, and its marks are the means around their 10% and 90% points. Its count includes its share of the bonds, so a formally empty shell has one too.", "What a shell has below the lowest energy that is counted, as in the 2s bands of N, O and F, is left out, so its count can be short.", "Energies are from the valence-band top, and states are counted down to −12 eV, or −17 for K 3p. A shell may have gaps between its marks, so its centre is a mean and needn't be a level. Weight in a distant band can pull a mark far out, and the centre too.", "The U lowers the filled states of the shell that it acts on and raises the empty ones, so these figures depend on its size.", "In reality the 5f states of Np are much changed by spin–orbit coupling and by correlation, which are left out, so their figures are only a rough guide.", "The shares of the highest filled and the lowest empty state are means over any states that are degenerate with them. Those within 0.3 eV can differ, since a flatter band nearby can outweigh that state.", "The rest of the states lies in shells that aren't named, such as most elements' outer s, or in no orbital, as between the atoms. Most metals' empty p shells aren't projected on, so their neighbours' counts and shares take in part of that weight.", "The d shell of Np is wide enough to take in part of the neighbours' states, so its weight in the filled states can be too high.", "The remaining notes are on the crystal's structure and ground state.", "The ground state's moments on neptunium are the spins alone, without the orbital moments that spin–orbit coupling brings. The real moments on neptunium, and their order, may be quite different, or they may vanish.", "With spin–orbit coupling a gap in r²SCAN+U is usually too narrow, so it needn't be nearer the real one than the gap without.", "r²SCAN+U can choose the wrong magnetic order, or give one to a crystal that really has none.", "With a U, an order of the f orbitals can distort a crystal far more than it really does."], "caution": "The crystal's structure or ground state is in some doubt; see the notes after the results.", "values": {"filled_shells": {"K 3p": {"electrons_per_atom": 6.0, "centre_eV": -12.95, "lower_mark_eV": -13.1, "upper_mark_eV": -12.8}, "Np 6d": {"electrons_per_atom": 1.6, "centre_eV": -3.92, "lower_mark_eV": -4.7, "upper_mark_eV": -2.7}, "Np 5f": {"electrons_per_atom": 3.6, "centre_eV": -2.02, "lower_mark_eV": -3.5, "upper_mark_eV": -0.4}, "O 2p": {"electrons_per_atom": 4.6, "centre_eV": -2.9, "lower_mark_eV": -4.4, "upper_mark_eV": -1.5}}, "shares_within_0.3_eV_of_the_valence_band_top_percent": {"Np 5f": 77, "O 2p": 20, "Np 6d": 1, "the rest": 2}, "shares_within_0.3_eV_of_the_conduction_band_bottom_percent": {"Np 5f": 88, "O 2p": 8, "Np 6d": 2, "the rest": 2}, "shares_of_the_highest_filled_state_percent": {"Np 5f": 70, "O 2p": 26, "the rest": 3}, "shares_of_the_lowest_empty_state_percent": {"Np 5f": 95, "O 2p": 3, "the rest": 3}}, "structure": {"cell": {"a": 6.091, "b": 6.093, "c": 11.276, "alpha": 89.87, "beta": 74.49, "gamma": 89.97}, "sites": [["K", "2i", 0.0592, 0.2487, 0.3793], ["K", "2i", 0.2506, 0.2504, 0], ["K", "2i", 0.438, 0.2491, 0.6204], ["Np", "2i", 0.1526, 0.7503, 0.1946], ["Np", "2i", 0.3484, 0.7496, 0.8035], ["O", "2i", 0.0574, 0.7543, 0.371], ["O", "2i", 0.1042, 0.9897, 0.8106], ["O", "2i", 0.1065, 0.5102, 0.8096], ["O", "2i", 0.2518, 0.7471, 0.0085], ["O", "2i", 0.4117, 0.4907, 0.194], ["O", "2i", 0.414, 0.0115, 0.1927], ["O", "2i", 0.4339, 0.7511, 0.6232]], "relaxed_in": "r²SCAN+U (U = 1 eV on Np)", "starting_structure": "a calculated one from the Alexandria database"}, "ground_state": {"method": "r²SCAN+U", "program": "dft", "energy_above_hull_meV_per_atom": 32, "magnetic_order": "antiferromagnetic"}, "notes_on_the_results": {"notes": ["The highest energy at which K 3p holds most of the states is −12.79 eV, and the next band begins 7.60 eV above that.", "The remaining notes are on the crystal's structure and ground state.", "The crystal's structure is within 0.1 Å of space group Cmcm.", "The crystal's relaxation began in space group I4/mmm with 12 atoms in the primitive cell, and didn't keep that symmetry.", "The electrons with a U may settle in several states, and this is the lowest that a search found in this cell."]}, "run_times": {"this_property": ["r²SCAN+U single point with density of states (24 atoms, 60 k-points, 450-point k-mesh for the density of states, spin-polarised): 8.6 min on 16 vCPUs (Intel Xeon)."]}}